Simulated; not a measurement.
{"formula": "GaPoCl", "space_group": "Pnnm", "property": "one free layer's structure and bands, and the energy to peel it off the crystal", "method": {"name": "r²SCAN+rVV10, with HSE06 for the gap that is marked so", "program": "dft", "known_error": "In our tests its exfoliation energies lay within the wide scatter of measurements for three crystals and 35% under the one measurement for a fourth, the gaps of 11 monolayers were on average a fifth narrower than tunnelling spectra give on a substrate (which itself narrows them), and the ionisation energies of three dichalcogenides were within 0.15 eV of the usual values on a substrate, so that with the narrow gaps their affinities came out 0.4 to 0.6 eV too large, while wide-gap BN's ionisation energy was 1.5 eV too small. Those tests were all without HSE06."}, "notes": ["The layer's other figures leave out spin–orbit coupling.", "The shortest contact between the crystal's layers is Cl–Cl.", "The layer was relaxed with about 14 Å of vacuum between its images, keeping its symmetry, and wasn't tested for distortions or unstable vibrations. Its cell is converged to about 0.3% by its stress, with any steps made between relaxations in fixed cells.", "The space group and the ground state are the bulk crystal's, as are the sizes of the errors in the later notes, though their warnings about the method hold for the layer too.", "The remaining notes are on the crystal's structure and ground state.", "Nearly all the compounds of Po from which the hull is built are copies of like elements' compounds, so a missing competing phase is likelier than usual.", "Without spin–orbit coupling, the gap in r²SCAN+rVV10 of a compound of Pb, Bi or Po can be far wider than the real one, as it is in PbTe and Bi₂Te₃.", "With spin–orbit coupling a gap in r²SCAN+rVV10 is usually too narrow, so it needn't be nearer the real one than the gap without."], "caution": "Some of these results are doubtful; see the notes after them.", "values": {"exfoliation_energy_meV_per_Å2": 17.4, "exfoliation_energy_meV_per_atom": 72, "layer_band_gap_eV": 2.19, "layer_gap_is_direct": true, "layer_valence_top_at": "Γ", "layer_conduction_bottom_at": "Γ", "layer_band_gap_hse06_eV": 2.56, "layer_band_gap_with_spin_orbit_eV": 1.56, "layer_ionisation_energy_eV": 6.18, "layer_electron_affinity_eV": 3.99, "layer_magnetic_order": "none", "layer_thickness_between_outermost_nuclei_Å": 5.16, "layer_strain_when_freed_percent": {"least": -0.6, "greatest": 0.0}, "layer_spacing_in_the_crystal_Å": 7.16, "shortest_contact_between_layers_Å": 3.53}, "structure": {"free_layer": {"layer_group_in_its_standard_setting": "pm2_1n", "cell": {"a": 4.214, "b": 5.881, "gamma": 90.0}, "columns": ["element", "x", "y", "height_Å"], "atoms": [["Ga", 0.0, 0.1275, -0.92], ["Ga", 0.5, 0.6275, 0.92], ["Po", 0.5, 0.8461, -1.467], ["Po", 0.0, 0.3461, 1.467], ["Cl", 0.0, 0.3724, -2.581], ["Cl", 0.5, 0.8724, 2.581]], "relaxed_in": "r²SCAN+rVV10"}, "bulk_crystal": {"cell": {"a": 5.916, "b": 14.329, "c": 4.215}, "sites": [["Ga", "4g", 0.0072, 0.1879, 0], ["Po", "4g", 0.2298, 0.3536, 0], ["Cl", "4g", 0.2603, 0.0736, 0]], "relaxed_in": "r²SCAN+rVV10", "starting_structure": "a guess, made by putting other elements into another crystal's structure, with its cell estimated from like compounds, by learned potentials and a fit to DFT's volumes"}}, "ground_state": {"method": "r²SCAN+rVV10", "program": "dft", "energy_above_hull_meV_per_atom": 0, "magnetic_order": "none"}, "notes_on_the_results": {"notes": ["Where the edges lie is less sure than the gap, since other valleys may come close.", "In HSE06, by the DFT code, at the same positions and without spin–orbit coupling, the layer's gap is 2.56 eV, direct or nearly so. The crystal's gap in HSE06 is 2.21 eV.", "In the DFT code's r²SCAN+rVV10, the layer's gap is 1.56 eV with spin–orbit coupling and 2.19 eV without."]}, "run_times": {"this_property": ["r²SCAN+rVV10 single point, 14 runs: from 19 s (6 atoms, 24 k-points, cell with vacuum) to 76 s (12 atoms, 48 k-points) on 4 vCPUs (Intel Xeon), summing to 11 min.", "r²SCAN+rVV10 single point (12 atoms, 48 k-points): 21 s on 16 vCPUs (Intel Xeon).", "r²SCAN+rVV10 relaxation in a fixed cell, 4 runs (6 atoms, 24 k-points, cell with vacuum): from 75 s (3 steps) to 2.2 min (5 steps) on 4 vCPUs (Intel Xeon), summing to 6.2 min.", "r²SCAN+rVV10 single point with band energies, 4 runs (6 atoms, cell with vacuum): from 28 s (24 k-points, bands at 24 k-points) to 41 s (20 k-points, bands at 24 k-points) on 4 vCPUs (Intel Xeon), summing to 2.4 min.", "HSE06 single point with band energies (6 atoms, 24 k-points, bands at 4 k-points, cell with vacuum): 39 s on 32 vCPUs (Intel Xeon).", "HSE06 single point with band energies (12 atoms, 24 k-points, bands at 2 k-points): 47 s on 16 vCPUs (Intel Xeon).", "r²SCAN+rVV10+SOC single point with band energies, 2 runs (6 atoms, 18 k-points, cell with vacuum): 56 s (bands at 12 k-points) and 2.1 min (with a search for the band edges over many further k-points) on 16 vCPUs (Intel Xeon).", "Together these used 2.8 vCPU-hours."]}}